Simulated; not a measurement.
{"formula": "Sc2Zr2BiSb", "space_group": "I4mm", "property": "relaxed structure and formation energy", "method": {"name": "r²SCAN", "program": "our DFT code", "known_error": "On compounds other than oxides and halides in our tests, it missed measured formation enthalpies by 0.06 eV per atom and volumes by 1.6% on average. Its competing phases and elements may have used any of our builds. Put on one zero, their energies agreed within 0.13 meV per atom in nine of ten, but about one magnetic run in fifty ended in another state."}, "notes": ["A learned potential took the relaxation's first steps, and DFT finished it. No distortion of lower symmetry was looked for, except any that an order of spins or orbitals brings, so the crystal may be unstable against one.", "The values with spin–orbit coupling rest on a further run, with no atom moved. All the others leave it out. In our tests on six compounds, our DFT code and VASP differed by 0.01 eV per atom on average in the coupling's effect on the formation energy.", "The hull is built from a list of measured and predicted phases of these elements, in the same method. Most of those were relaxed by a learned potential and then loosely by DFT, which in a few left the potential's cell as it was.", "In our tests the cohesive energies of 22 transition metals missed by 0.4 eV per atom on average, and a compound carries its elements' errors in proportion.", "Without spin–orbit coupling, which lowers free atoms of Tl, Pb, Bi and Po, the cohesive energy is too high.", "The states at the Fermi level are averaged over about 0.1 eV.", "A label such as Sc1 counts that element's sites, in the structure's order.", "Our list of phases has no other structure of this formula, so none was compared."], "values": {"formation_energy_eV_per_atom": -0.704, "energy_above_hull_meV_per_atom": 11, "cohesive_energy_eV_per_atom": 4.75, "band_gap_eV": 0.0, "states_at_fermi_level_per_eV_per_atom": 1.06, "unenhanced_sommerfeld_coefficient_mJ_per_K2_per_mol_of_atoms": 2.49, "density_g_per_cm3": 7.05, "volume_Å3_per_atom": 23.67, "magnetic_order": "none", "formation_energy_with_spin_orbit_eV_per_atom": -0.687, "band_gap_with_spin_orbit_eV": 0.0, "states_at_fermi_level_with_spin_orbit_per_eV_per_atom": 1.06, "dimensions_of_bonding": 3, "is_polar": true, "nearest_neighbours_Å": {"Sc–Sb": 2.95, "Zr–Zr": 2.97, "Sc–Bi": 3.0}, "neighbours": {"Sc1": "1 Bi at 3.00 Å, 4 Sb at 3.01 Å and 4 Zr at 3.42 Å", "Sc2": "1 Sb at 2.95 Å, 4 Bi at 3.02 Å and 4 Zr at 3.54 Å", "Zr": "4 Zr at 2.97 Å, 2 Sb at 3.06 Å, 2 Bi at 3.14 Å and 4 Sc (2 at 3.42 and 2 at 3.54 Å) [distorted cuboctahedron]", "Bi": "5 Sc (1 at 3.00 and 4 at 3.02 Å) and 4 Zr at 3.14 Å", "Sb": "5 Sc (1 at 2.95 and 4 at 3.01 Å) and 4 Zr at 3.06 Å"}, "shortest_distances_of_other_pairs_Å": {"Sc–Sc": 3.87}, "lowest_mixture_of_other_formulas": [{"formula": "ScZrSb", "space_group": "P4/nmm", "share_of_atoms": 0.5, "formation_energy_eV_per_atom": -0.843, "structure_is_from": "our own calculations"}, {"formula": "ScZr2Bi", "space_group": "Cmcm", "share_of_atoms": 0.333, "formation_energy_eV_per_atom": -0.455, "structure_is_from": "Alexandria"}, {"formula": "ScBi", "space_group": "P6_3/mmc", "share_of_atoms": 0.167, "formation_energy_eV_per_atom": -0.85, "structure_is_from": "our own calculations"}], "energy_above_that_mixture_meV_per_atom": 11}, "structure": {"cell": {"a": 4.206, "c": 16.06}, "sites": [["Sc", "2a", 0, 0, 0], ["Sc", "2a", 0, 0, 0.3457], ["Zr", "4b", 0, 0.5, 0.1681], ["Bi", "2a", 0, 0, 0.8132], ["Sb", "2a", 0, 0, 0.5296]], "relaxed_in": "r²SCAN", "before_relaxation": {"source": "a calculated one from the Open Quantum Materials Database", "space_group": "I4mm", "cell": {"a": 4.209, "c": 16.078}, "sites": [["Sc", "2a", 0, 0, 0], ["Sc", "2a", 0, 0, 0.3443], ["Zr", "4b", 0, 0.5, 0.167], ["Bi", "2a", 0, 0, 0.8127], ["Sb", "2a", 0, 0, 0.5279]]}}, "notes_on_the_results": {"notes": ["The formation energy is relative to hcp Sc (ferromagnetic in r²SCAN, unlike the real metal; the moments lower that metal by about 40 meV per Sc atom), ω-Zr (lower in r²SCAN than its usual form), rhombohedral Bi and rhombohedral Sb.", "The relaxed crystal is itself among the listed phases, one from OQMD.", "Weak moments appear on a coarse mesh of k-points, but not on the finest."]}, "run_times": {"relaxation_and_ground_state": ["The learned potential PET-MAD, first guess at the structure, which DFT may not use (6 atoms): 12 s on 4 vCPUs (AMD EPYC).", "Our DFT code, r²SCAN single point, 15 runs: from 9 s (6 atoms, 64 k-points, spin-polarised) to 57 s (6 atoms, 576 k-points, spin-polarised) on 4 vCPUs (AMD EPYC), summing to 7.2 min.", "Our DFT code, r²SCAN single point, 5 runs (12 atoms, spin-polarised, light settings): from 17 s (200 k-points) to 46 s (288 k-points) on 16 vCPUs (AMD EPYC), summing to 2.3 min.", "Our DFT code, r²SCAN relaxation (6 atoms, 243 k-points, spin-polarised, 6 steps): 18 s on 16 vCPUs (AMD EPYC).", "Our DFT code, r²SCAN single point with band energies (6 atoms, 400 k-points, bands at 157 k-points): 26 s on 4 vCPUs (AMD EPYC).", "Our DFT code, r²SCAN single point with density of states (6 atoms, 147 k-points, 1,176-point k-mesh for the density of states): 17 s on 4 vCPUs (AMD EPYC).", "Our DFT code, r²SCAN+SOC single point with density of states (6 atoms, 147 k-points, 1,176-point k-mesh for the density of states): 17 s on 16 vCPUs (AMD EPYC).", "Together these used 78 vCPU-minutes."]}}